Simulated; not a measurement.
{"formula": "CaFeO2Br", "space_group": "C2/m", "property": "refractive index and optical absorption", "method": {"name": "r²SCAN+U by independent particles, moved to HSE06's gap, without excitons, local fields, phonons or spin–orbit coupling", "program": "dft", "known_error": "We have no test on magnets, and in our tests on 54 other crystals with direct gaps over 1.2 eV, it missed the refractive index measured below the gap by 3% on average."}, "notes": ["In a magnet one shift for all transitions is crude, and those within an ion's own shell, which colour many such crystals, are missing. Its magnetic order, with its orbitals, has less symmetry than the given structure, and so adds to any difference between polarisations. Domains, or warmth, would average that part out.", "The onsets share the error of HSE06's gap. In our tests on 44 magnetic insulators of 3d metals, HSE06 missed the measured gap, mostly an edge of absorption, by 0.7 eV on average, and was usually too wide.", "The remaining notes are on the crystal's structure and ground state.", "In our tests on oxides, the gap in r²SCAN with a U missed measured ones by 0.5 eV on average, and was about as often too wide as too narrow.", "r²SCAN+U can choose the wrong magnetic order, or give one to a crystal that really has none."], "values": {"refractive_index_at_long_wavelengths": 1.94, "electronic_permittivity": 3.75, "refractive_index_at_589_nm": 1.99, "refractive_index_at_589_nm_by_polarisation": {"nearly perpendicular to the ab plane": 1.92, "at 42° from b": 2.03, "at 42° from a": 2.04}, "birefringence_at_long_wavelengths": 0.101, "birefringence_at_589_nm": 0.122, "abbe_number": 21, "onset_of_direct_absorption_at_1_per_μm_eV": 3.74, "onset_above_band_gap_eV": 0.04, "onset_of_direct_absorption_at_10_per_μm_eV": 3.92, "direct_absorption_at_589_nm_per_μm": 0, "efficiency_of_an_ideal_solar_cell_0.5_μm_thick_by_direct_absorption_percent": 0.4}, "structure": {"cell": {"a": 10.21, "b": 3.845, "c": 9.024, "beta": 102.97}, "sites": [["Ca", "4i", 0.1057, 0, 0.2796], ["Fe", "4i", 0.3632, 0, 1.0021], ["O", "4i", 0.1824, 0, 0.049], ["O", "4i", 0.4755, 0, 0.8448], ["Br", "4i", 0.1622, 0, 0.6284]], "relaxed_in": "r²SCAN+U (U = 2.5 eV on Fe)", "starting_structure": "a calculated one, made by putting other elements into a structure from the Materials Project or the Crystallography Open Database and relaxing it with the learned potential PET-OMat"}, "ground_state": {"method": "r²SCAN+U", "program": "dft", "energy_above_hull_meV_per_atom": 0, "magnetic_order": "antiferromagnetic"}, "notes_on_the_results": {"notes": ["Every transition is moved up by 1.01 eV, which makes the least direct gap 3.74 eV, as in HSE06. The band gap in HSE06 is 3.70 eV, and without phonons nothing is absorbed between the two.", "The transition across r²SCAN+U's least direct gap is forbidden or nearly so: its Kane energy 2|p|²/m is under 0.01 eV. No transition at that point up to 3.0 eV higher has a mean Kane energy of 1 eV.", "Some polarisation reaches 1 per μm at 3.74 eV, and at 4.15 eV all of them do, a spread of 0.42 eV. The first polarisation lies at 26° from a and the last at 39° from a, 44° apart.", "Up to 11 eV, the mean ε₂, smoothed by 0.1 eV, has peaks of 1.5 at 4.0 eV, 3.1 at 5.4 eV, 5.1 at 8.8 eV and 5.2 at 9.4 eV."]}, "run_times": {"this_property": ["HSE06 single point with band energies (20 atoms, 24 k-points, bands at 4 k-points, spin-polarised): 22 s on 16 vCPUs (AMD EPYC).", "r²SCAN+U single point with independent-particle optics (20 atoms, 140 k-points, 200 bands, k·p interpolation between the k-points, spin-polarised): 2.0 min on 16 vCPUs (Intel Xeon).", "r²SCAN+U single point with independent-particle optics (20 atoms, 140 k-points, 1 k-point for the optics, 75 empty bands, spin-polarised): 38 s on 16 vCPUs (Intel Xeon).", "Together these used 48 vCPU-minutes."]}}